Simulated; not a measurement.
{"formula": "MgCoP2O7", "space_group": "P-1", "property": "relaxed structure and formation energy", "method": {"name": "r²SCAN+U (U = 2.3 eV on Co)", "program": "dft", "known_error": "On oxides and halides with a U in our tests, it missed measured formation enthalpies by 0.03 eV per atom and volumes by 1% on average. Its competing phases and elements may have used any of our builds. Put on one zero, their energies agreed within 0.13 meV per atom in nine of ten, but about one magnetic run in fifty ended in another state."}, "notes": ["A learned potential took the relaxation's first steps, and DFT finished it. No distortion of lower symmetry was looked for, except any that an order of spins or orbitals brings, so the crystal may be unstable against one.", "The hull is built from a list of measured and predicted phases of these elements, in the same method. Most of those were relaxed by a learned potential and then loosely by DFT, which in a few left the potential's cell as it was.", "The energies of the metals with a U, and of O₂, F₂ and Cl₂, each have a shift that is fitted to measured formation enthalpies.", "A label such as P1 counts that element's sites, in the structure's order.", "The formation energy is relative to hcp Mg, Co's fitted energy, black P (measured enthalpies usually start from red P or else from white P, which lies higher) and O₂'s fitted energy.", "Its gap is called direct or indirect in the zone of the magnetic cell, which is twice as large as the crystal's primitive cell and folds its bands.", "In our tests on oxides, the gap in r²SCAN with a U missed measured ones by 0.5 eV on average, and was about as often too wide as too narrow.", "r²SCAN+U can choose the wrong magnetic order, or give one to a crystal that really has none."], "caution": "Some of these results are doubtful; see the notes after them.", "values": {"formation_energy_eV_per_atom": -2.465, "energy_above_hull_meV_per_atom": 34, "band_gap_eV": 3.66, "gap_is_direct": false, "least_direct_gap_eV": 3.67, "density_g_per_cm3": 3.45, "volume_Å3_per_atom": 11.24, "magnetic_order": "antiferromagnetic", "kind_of_order_is_decided_in_this_method": true, "net_moment_μB_per_formula_unit": 0.0, "dimensions_of_bonding": 3, "is_polar": false, "nearest_neighbours_Å": {"P–O": 1.5, "Co–O": 1.96, "Mg–O": 2.0}, "neighbours": {"Mg": "5 O at 2.00 to 2.13 Å [MgO₅ trigonal bipyramid]", "Co": "5 O at 1.96 to 2.17 Å [distorted CoO₅ square pyramid]", "P1 and P2": "4 O at 1.50 to 1.63 Å", "O1": "1 P at 1.52 Å and 2 Mg at 2.04 and 2.08 Å", "O2": "2 P at 1.58 and 1.63 Å (134° apart)", "O3 and O7": "1 P at 1.53 to 1.54 Å, 1 Co at 2.05 to 2.17 Å and 1 Mg at 2.11 to 2.13 Å", "O4": "1 P at 1.51 Å and 1 Mg at 2.00 Å", "O5": "1 P at 1.50 Å and 1 Co at 1.96 Å (P–O–Co 139°)", "O6": "1 P at 1.52 Å and 2 Co at 2.04 and 2.14 Å"}, "shortest_distances_of_other_pairs_Å": {"Mg–Mg": 3.17, "Co–Co": 3.2, "Mg–Co": 3.39}, "lowest_mixture_of_other_formulas": [{"formula": "Co2P2O7", "space_group": "P2_1/c", "share_of_atoms": 0.5, "formation_energy_eV_per_atom": -2.133, "structure_is_from": "the Materials Project"}, {"formula": "Mg2P2O7", "space_group": "P2_1/c", "share_of_atoms": 0.5, "formation_energy_eV_per_atom": -2.866, "structure_is_from": "the Materials Project"}], "energy_above_that_mixture_meV_per_atom": 34}, "structure": {"cell": {"a": 6.18, "b": 6.538, "c": 6.917, "alpha": 79.02, "beta": 64.9, "gamma": 80.34}, "sites": [["Mg", "2i", 0.2006, 0.1565, 0.3742], ["Co", "2i", 0.4094, 0.3156, 0.6962], ["P", "2i", 0.1409, 0.6322, 0.1973], ["P", "2i", 0.2644, 0.8269, 0.7463], ["O", "2i", 0.0961, 0.9258, 0.6392], ["O", "2i", 0.0958, 0.7606, 0.9896], ["O", "2i", 0.1144, 0.3386, 0.6258], ["O", "2i", 0.222, 0.4084, 0.1547], ["O", "2i", 0.3129, 0.7479, 0.2274], ["O", "2i", 0.4119, 0.6328, 0.6476], ["O", "2i", 0.4392, 0.976, 0.7311]], "relaxed_in": "r²SCAN+U (U = 2.3 eV on Co)", "before_relaxation": {"source": "a calculated one from the Materials Project", "space_group": "P-1", "cell": {"a": 6.197, "b": 6.704, "c": 7.08, "alpha": 77.92, "beta": 65.64, "gamma": 80.28}, "sites": [["Mg", "2i", 0.1946, 0.1619, 0.3842], ["Co", "2i", 0.4154, 0.3151, 0.6882], ["P", "2i", 0.1427, 0.635, 0.1948], ["P", "2i", 0.2698, 0.8224, 0.7425], ["O", "2i", 0.097, 0.9226, 0.6383], ["O", "2i", 0.105, 0.7559, 0.9828], ["O", "2i", 0.1132, 0.3284, 0.6367], ["O", "2i", 0.2157, 0.412, 0.168], ["O", "2i", 0.3157, 0.7481, 0.2253], ["O", "2i", 0.4114, 0.6308, 0.6459], ["O", "2i", 0.4479, 0.9681, 0.7241]]}}, "notes_on_the_results": {"notes": ["Through its 5 O, Mg shares an edge with 1 Mg, and corners with 2 Co and 5 P. Through its 5 O, Co shares an edge with 1 Co, and corners with 2 Mg and 5 P. Through its 4 O, P1 shares corners with 2 Mg, 2 Co and 1 P (P–O–P 134°). Through its 4 O, P2 shares corners with 3 Mg, 3 Co and 1 P (P–O–P 134°).", "Another structure of this formula, one from the Materials Project in space group P-1 too but with its atoms arranged differently, lies 34 meV per atom below the crystal. That structure has a formation energy of −2.499 eV per atom and 10.9 Å³ per atom, and is listed with 22 atoms in its primitive cell. On its own mesh of k-points, that structure's gap is 3.8 eV in r²SCAN+U (a full calculation may find another magnetic order, and a gap that differs by about 1 eV).", "Occupations of the d shells' natural orbitals, out of 1 for each spin, with U = 2.3 eV on Co: Co, majority 1.00 × 3, 0.99 × 2 and minority 1.00, 0.99, 0.13, 0.07, 0.04.", "The electrons with a U may settle in several states, and this is the lowest that a search found in this cell."]}, "run_times": {"relaxation_and_ground_state": ["The learned potential PET-OMat, first guess at the structure, which DFT may not use (22 atoms): 14 s on 4 vCPUs (AMD EPYC).", "r²SCAN+U single point, 27 runs (spin-polarised): from 8 s (44 atoms, 12 k-points, light settings) to 47 s (44 atoms, 90 k-points) on 16 vCPUs (AMD EPYC), summing to 7.5 min.", "r²SCAN+U single point (22 atoms, 48 k-points, light settings): 8 s on 4 vCPUs (AMD EPYC).", "r²SCAN+U search for the lowest filling of the orbitals (22 atoms, 12 k-points, spin-polarised, light settings): 1.8 min on 4 vCPUs (AMD EPYC).", "r²SCAN+U search for the lowest filling of the orbitals (44 atoms, 8 k-points, spin-polarised, light settings): 20 s on 16 vCPUs (AMD EPYC).", "r²SCAN+U relaxation (22 atoms, 48 k-points, spin-polarised, 9 steps): 37 s on 16 vCPUs (AMD EPYC).", "r²SCAN+U single point with band energies, 2 runs (44 atoms, 90 k-points, spin-polarised): 42 s (bands at 24 k-points) and 72 s (bands at 94 k-points) on 16 vCPUs (AMD EPYC).", "Together these used 2.9 vCPU-hours."]}}